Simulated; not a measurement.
{"material": "amorphous B₃₈N₃₈H₂₄ at 3.210 g/cm³", "nominal_atomic_percent": {"B": 38.0, "H": 24.0, "N": 38.0}, "how_its_cells_were_made": "Learned potentials (NEPs) cooled 6 melts of about 120 atoms (starting temperature 4000 K) at 140 to 560 K/ps, at the stated density. Of several coolings of each, the amorphous one of lowest energy was annealed by the learned potential PET-MAD. The amorphous ones were 5 from NEP89. VASP, in r²SCAN+rVV10 without spin, then relaxed each glass's atoms at 0 K. Springs hindered gas molecules from forming while it was hot. The density is an input. So fast a quench leaves far more dangling bonds than a real film has, and the composition may really crystallise or unmix.", "remarks": ["Some of these results are doubtful; see the notes after them."], "cell": "Number 5 of 5. One cell's values scatter about the glass's.", "atoms_in_the_cell": {"B": 45, "H": 28, "N": 45}, "structure": {"method": "A learned potential's quench, last relaxed in r²SCAN+rVV10 by our DFT code.", "cubic_cell_side_angstrom": 8.398, "positions_angstrom": {"B": [[0.15, 6.54, 7.49], [0.47, 4.81, 5.91], [1.88, 4.81, 3.79], [8.21, 4.09, 2.66], [5.08, 3.38, 5.82], [2.73, 4.34, 5.46], [6.61, 5.22, 6.47], [5.37, 0.25, 4.75], [3.02, 1.57, 7.64], [3.88, 7.52, 5.55], [4.04, 3.49, 4.04], [0.81, 2.67, 5.01], [6.43, 0.1, 2.82], [0.23, 0.42, 1.97], [5.32, 4.85, 1.31], [4.66, 5.74, 7.36], [4.38, 2.68, 1.72], [4.19, 7.87, 1.79], [4.14, 1.14, 3.5], [1.46, 2.13, 1.13], [4.25, 6.04, 3.44], [7.29, 2.47, 1.09], [6.72, 5.99, 2.9], [0.08, 6.13, 4.24], [1.86, 8.15, 0.42], [6.54, 2.34, 3.78], [1.98, 2.47, 2.8], [6.95, 3.67, 7.35], [6.34, 7.63, 6.81], [5.09, 2.23, 7.94], [2.84, 1.63, 5.25], [1.61, 8.25, 6.38], [6.41, 7.05, 0.78], [8.19, 0.54, 8.01], [0.68, 4.26, 8.28], [1.59, 6.72, 2.37], [7.03, 1.53, 6.07], [0.19, 0.95, 4.27], [2.84, 6.19, 0.42], [0.93, 2.15, 6.55], [8.04, 4.83, 1.18], [4.22, 7.97, 7.84], [3.16, 3.95, 0.16], [1.33, 4.56, 1.49], [2.43, 5.53, 6.63]], "H": [[8.27, 6.38, 0.14], [8.16, 2.19, 2.79], [6.56, 7.02, 3.47], [3.49, 4.48, 2.08], [6.34, 4.66, 7.68], [3.62, 6.59, 2.62], [5.47, 4.48, 3.08], [3.81, 1.95, 1.1], [4.63, 6.4, 0.71], [7.48, 3.4, 5.43], [0.25, 5.97, 5.44], [1.32, 3.08, 7.12], [8.14, 7.86, 5.57], [5.65, 6.59, 4.85], [2.16, 6.75, 4.99], [2.98, 1.02, 1.2], [8.19, 6.81, 1.75], [5.64, 1.19, 1.21], [6.04, 4.27, 4.35], [6.27, 0.53, 0.0], [4.7, 0.9, 6.59], [2.5, 0.2, 2.78], [6.19, 4.14, 1.22], [4.7, 5.36, 5.41], [0.98, 7.69, 4.55], [7.3, 4.66, 4.49], [7.81, 7.03, 4.34], [3.59, 3.26, 6.84]], "N": [[5.57, 3.39, 4.36], [5.15, 4.9, 6.18], [1.6, 1.74, 4.09], [0.99, 5.3, 7.17], [5.4, 5.4, 2.71], [7.74, 3.64, 0.18], [3.49, 0.27, 2.63], [2.19, 1.23, 6.49], [1.33, 4.09, 5.02], [3.55, 3.04, 5.38], [8.1, 1.5, 6.99], [4.05, 4.08, 1.34], [8.38, 1.39, 0.92], [7.39, 6.21, 1.6], [3.88, 0.6, 5.01], [1.78, 3.54, 0.53], [5.75, 2.17, 0.93], [7.84, 0.29, 3.09], [5.41, 5.95, 0.3], [1.4, 6.23, 3.66], [3.37, 7.51, 0.5], [7.41, 2.81, 2.58], [2.08, 5.79, 1.44], [2.53, 6.98, 5.94], [4.75, 7.16, 6.85], [6.33, 0.27, 5.78], [5.66, 1.09, 3.55], [3.72, 2.91, 7.76], [5.95, 2.65, 6.8], [1.24, 7.91, 1.73], [3.68, 2.5, 3.05], [1.38, 3.89, 2.8], [0.6, 8.31, 5.26], [3.42, 4.87, 4.0], [0.94, 7.87, 7.65], [5.62, 7.9, 1.74], [7.65, 5.07, 3.65], [7.2, 6.48, 6.64], [4.82, 7.03, 4.47], [4.42, 0.91, 7.57], [7.58, 4.19, 6.08], [6.83, 8.14, 8.16], [7.63, 2.08, 4.77], [3.3, 5.32, 7.82], [2.31, 1.14, 0.44]]}}, "density": {"method": "It's an input.", "g_per_cm3": 3.21}, "pressure": {"method": "The static pressure at that density, in r²SCAN+rVV10 by our DFT code.", "known_error": "It was within 1.5 GPa of VASP's in 19 films. It depends on the quench, and isn't a prediction of a deposited film's stress.", "caution": "Some of these results are doubtful; see the notes after them.", "gpa": 51.0, "notes_on_the_results": {"caution": ["At this density the quenched network is strongly compressed, so the values below aren't those of a film that is free of stress."]}}, "thermal_conductivity": {"method": "Calculated by the harmonic theory of Allen and Feldman, in r²SCAN+rVV10 without spin, by our plane-wave PAW DFT code. That relaxed the cell's atoms again at its volume, to 0.003 eV/Å, and found its force constants by perturbation theory, at 500 eV and the k-point (¼, ¼, ¼). They were interpolated to 4×4×4 wavevectors, with the long-ranged forces of the Born charges. A mode's diffusivity sums its couplings to the others by the heat flux, and we gave that sum's delta function a Gaussian's standard deviation of 2.7 meV, which is four spacings of the lower half of the modes. The modes have Bose–Einstein statistics, and the structure is frozen at every temperature. Anharmonicity, the long free paths of sound waves, any electrons' heat and a film's interfaces are left out.", "known_error": "It failed its check, and can read far too low. For 17 films of silicon nitride, silicon and carbon at room temperature, it gave a median 0.7 of the measured value, and 0.4 to 1.0 for eight in ten. It told them apart no better than one constant does. Hydrogenated silicon came out at a third of the measured value, and a bulk diamond-like carbon at under a tenth. Three carbon films read 0.8 to 1.5 at room temperature, and 0.4 to 0.9 at 100 K.", "cautions": ["Some of these results are doubtful; see the notes after them."], "at_300_k_w_per_m_k": 2.21, "along_x_y_and_z_at_300_k_w_per_m_k": [2.22, 2.2, 2.2], "by_temperature_w_per_m_k": {"100 K": 0.485, "150 K": 0.953, "200 K": 1.42, "250 K": 1.84, "300 K": 2.21, "400 K": 2.75, "500 K": 3.13, "600 K": 3.38}, "notes_on_the_results": {"cautions": ["In this cell, halving or doubling the Gaussian changes the value at 300 K by 14%.", "In this cell, halving or doubling the Gaussian changes the value at 100 K by 43%."]}}, "dielectric_response": {"method": "Perturbation theory in r²SCAN+rVV10 by our DFT code, on a shifted 2×2×2 mesh, with the ions' part from the harmonic modes at Γ. One soft mode can dominate that part in a cell.", "known_error": "These weren't checked against measurements, and defect levels in a quenched cell's gap can inflate them. In 16 cells the electronic constant was a median 7% above that of a method in VASP, and the static one 11%.", "electronic_dielectric_constant": 4.89, "static_dielectric_constant": 8.37, "mean_born_charges_e": {"B": 1.83, "H": 0.26, "N": -1.99}}, "notes_on_the_results": {"remarks": ["1 of the 6 melts ended with crystallites or stacked layers, and is left out."]}, "run_times": ["r²SCAN+rVV10 relaxation, perturbation theory with a field and Allen–Feldman sums in our DFT code (118 atoms): 332 s on 16 vCPUs (AMD EPYC)."]}